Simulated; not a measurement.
{"title": "SiHCl(g) → SiHCl*, at the two atoms of one dimer (bare Si and bare Si) on otherwise H-covered Si(001)-2×1", "sort": "addition to dangling bonds", "process": "epitaxy on Si from the vapour, or its doping, pretreatment or contamination", "equation": "SiHCl(g) → SiHCl*", "surface": "H-covered Si(001)-2×1: rows of dimers, eight to a cell. Each dangling bond bears H, except at the reacting site. The site is the two atoms of one dimer (Si and Si), which are bare. What it costs to uncover a site isn't counted. In the equation, * marks a group on the surface.", "molecules": ["chlorosilylene"], "series": [{"series": "addition to dangling bonds, as the reaction changes (crystal: Si; face: (001)-2×1; cover of the other sites: H; at the two atoms of one dimer (bare Si and bare Si))", "what_changes": "the reaction", "here": "SiHCl(g) → SiHCl*"}, {"series": "addition to dangling bonds, as the cover of the other sites changes (reaction: SiHCl(g) → SiHCl*; crystal: Si; face: (001)-2×1; at the two atoms of one dimer (bare Si and bare Si))", "what_changes": "the cover of the other sites", "here": "H"}, {"series": "addition to dangling bonds, as the crystal changes (reaction: SiHCl(g) → SiHCl*; face: (001)-2×1; cover of the other sites: H; site: the two atoms of one dimer)", "what_changes": "the crystal", "here": "Si, at the two atoms of one dimer (bare Si and bare Si)"}, {"series": "addition to dangling bonds, as the face changes (reaction: SiHCl(g) → SiHCl*; crystal: Si; cover of the other sites: H)", "what_changes": "the face", "here": "(001)-2×1, at the two atoms of one dimer (bare Si and bare Si)"}, {"series": "addition to dangling bonds, as the site's atoms change (reaction: SiHCl(g) → SiHCl*; crystal: Si; face: (001)-2×1; cover of the other sites: H; site: the two atoms of one dimer)", "what_changes": "the site's atoms", "here": "at the two atoms of one dimer (bare Si and bare Si)"}], "method": {"slab": "The slab has 7 atomic layers, and was built at the bulk's r²SCAN+rVV10 lattice constants. Its lowest two layers are held, as is the underside's ending of H. The top's reconstruction and cover were chosen, and weren't tested against others. For this record DFT relaxed all but the 64 held atoms of the slab's 158 (Si₁₁₂H₄₆), in a periodic cell of 15.37 by 15.37 Å at 90° (2.36 nm²) that is 27.5 Å high.", "dft": "Plane-wave PAW DFT in our DFT code, with a cutoff of 510 eV (around which the plane waves fade out), the single k-point (0.25, 0.25), Gaussian smearing of 0.02 eV and a dipole correction. Each gas is one molecule in a box, at the same cutoff. Structures were converged on r²SCAN+rVV10's own forces, to 0.03 eV/Å unless a doubt says otherwise, by our optimiser, in which a learned potential only chooses the next point. Each energy is then a single point with a search for lower electronic states, magnetic ones included. The values in HSE06-D3(BJ), rev-vdW-DF2 and RPBE are such single points on r²SCAN+rVV10's structures, and not those methods' own minima or saddles. RPBE has no dispersion term, so can put a state that dispersion binds, as it does a large adsorbed molecule, far too high.", "search": "Paths were searched with the potential PET-MAD (PET-MAD-S 1.6, learned from r²SCAN without spin), with D3(BJ) added. From 1 choice of reacting atoms it relaxed 110 poses with the bonds half made, tried to climb from 4 of them to saddles, and drove the bonds from 10 other starts, and found 13 paths, repeats included. One of the lowest paths was then tried in DFT. A lower path, or another reaction altogether, may exist. Any barrier between the gas and the path's start wasn't searched for in DFT.", "clusters": "A value “on a cluster” is the slab's in HSE06-D3(BJ), plus the named method's less HSE06-D3(BJ)'s on H13ClSi10, which is cut from each structure around the reacting atoms, with H on its 12 cut bonds. A gas is its own cluster. Those runs are our DFT code's, all-electron and scalar-relativistic, with the functionals in x2c-TZVPPall with added diffuse functions, and with no counterpoise correction. CCSD(T) is on restricted Hartree–Fock orbitals, with a frozen core and frozen natural orbitals, in x2c-TZVPPall, and MP2 adds the step to x2c-QZVPPall with diffuse functions, without extrapolating. Whatever the cluster leaves out, such as most of a molecule's binding by dispersion, stays the hybrid's. As a test of the cut, the change from r²SCAN+rVV10 to HSE06-D3(BJ) in the reaction energy differs by 0.00 eV between cluster and slab, or 0% of that value.", "zero_point_terms": "They are harmonic, from the vibrations of 9 atoms at and around the reacting bonds, with all the others held. Each is for r²SCAN+rVV10's own states, and needn't suit a method whose value is between others."}, "known_errors": ["This sort of step missed our check against measurements. Against the measured activation energy of acetylene's sticking on Si(001), with zero-point terms added and the lowest of our mechanisms, r²SCAN+rVV10 was 0.50 eV too low (311% of its size). On the same structures the error was 0.48 eV (302%) in HSE06-D3(BJ), 0.41 eV (255%) in rev-vdW-DF2, 0.01 eV (6%) in RPBE. An apparent activation energy of sticking is only a rough measure of the saddle's energy from the gas.", "In 94 random steps of this kind, a second search with two to four times the tries found a path more than 0.1 eV lower, or one with no barrier, in 6, where barriers averaged 1.0 eV. Six slower ones hadn't ended, and neither search can find a mechanism that wasn't among its routes.", "On our structures, mostly of non-metals, VASP's single points repeated 133 of r²SCAN+rVV10's barriers to 0.008 eV on average (1% of their mean size), and 159 reaction energies to 0.012 eV (1%). A finer k-mesh moved such values by under 0.01 eV on average (under 1%), and by 0.17 eV at most.", "Energies are electronic ones, extrapolated to no smearing, with no zero-point, thermal or entropy terms and no spin–orbit coupling. They hold for this slab and coverage, and the slab's size wasn't varied for this case."], "reacting_bonds": {"site_and_mechanism": "the Si atom bridges the two sites", "bonds_to_form": ["Si159–Si11", "Si159–Si12"]}, "outcome": "No barrier was found along this path. DFT followed it downhill to the reacted state. It starts 0.27 eV below the reactants apart, with the gas's nearest atom 3.9 Å from one of the surface's. The gas can also stay whole, as the adsorbed complex, and the barrier from that is unknown.", "values": [{"quantity": "barrier from the path's start to its end", "definition": "No saddle was found, in r²SCAN+rVV10. The other methods didn't test that.", "eV": {"r²SCAN+rVV10": 0.0}}, {"quantity": "adsorption energy, with a bond of the step's already formed", "definition": "The energy of the adsorbed complex less that of the reactants apart. In that state Si11–Si159 formed already, so the step has begun. Only places near the reacting sites were searched.", "eV": {"r²SCAN+rVV10": -2.17, "CCSD(T) on a cluster": null, "HSE06-D3(BJ)": -2.2, "rev-vdW-DF2": -1.69, "RPBE": -1.24, "ωB97M-V on a cluster": null}, "agreement": "The slab's 3 methods with dispersion agree on the sign, and span 0.51 eV, or 24% of r²SCAN+rVV10's value. RPBE, without dispersion, has the same sign as r²SCAN+rVV10.", "zero_point_term_to_add_eV": {"r²SCAN+rVV10": 0.08}}, {"quantity": "reaction energy", "definition": "The energy of the path's end less that of the reactants apart. It's negative where the step releases energy. The product is the minimum in which this path ends, and may not be the lowest.", "eV": {"r²SCAN+rVV10": -3.39, "CCSD(T) on a cluster": -3.11, "HSE06-D3(BJ)": -3.37, "rev-vdW-DF2": -2.93, "RPBE": -2.53, "ωB97M-V on a cluster": -3.02}, "agreement": "The slab's 3 methods with dispersion agree on the sign, and span 0.46 eV, or 14% of r²SCAN+rVV10's value. RPBE, without dispersion, has the same sign as r²SCAN+rVV10.", "zero_point_term_to_add_eV": {"r²SCAN+rVV10": 0.11}}], "notes": ["CCSD(T) on a cluster gave no energy for the adsorbed complex. A closed shell or a doublet on the cluster can't stand for the slab's spin.", "HSE06-D3(BJ)'s values, and those on a cluster that build on them, are less sure, since the program warned of the surface before the step (dispersion reference change).", "ωB97M-V on a cluster gave no energy for the adsorbed complex. A closed shell or a doublet on the cluster can't stand for the slab's spin."], "states": {"about": "All of these are r²SCAN+rVV10's, unless a key names another method. An atom's number is its place in the cell, and a bonded neighbour is any atom within about 1.3 times the sum of the covalent radii, which at a saddle can be a mere contact. Energies count from the surface before the step, with any arriving gas far away. Stiff vibrations are the harmonic ones above 1300 cm⁻¹, of the atoms around the reacting bonds alone. Bader's charges are left out where their basins were doubtful, and on a slab with covalent bonds between like atoms, where their signs can mislead. Löwdin's are on another scale, and are too positive by the electrons that their orbitals miss, as their mean shows. Atoms' moments are Hirshfeld's. A slab's gap and edges are those of the whole thin slab at its k-points, surface states and underside included, so they aren't the material's own. Those points omit Γ, so they can overstate even the slab's gap, and serve only to compare states. Where a molecule has no bound empty level, its LUMO is a state of its box. The dipole is the whole cell's, and is positive where its positive end is on top.", "in_order": [{"state": "the surface before the step", "is": "a minimum", "bonded_neighbours_Å": {"Si11": "Si12 2.30, Si23 2.38, Si27 2.38", "Si12": "Si11 2.30, Si28 2.33, Si24 2.33"}, "loewdin_charges_e": {"Si11": -0.14, "Si12": 0.22, "mean of all atoms": 0.04}, "gap_eV": {"r²SCAN+rVV10": 1.17, "HSE06-D3(BJ)": 1.56}, "band_edges_from_the_vacuum_eV": {"r²SCAN+rVV10": {"highest_filled": -5.15, "lowest_empty": -3.97}, "HSE06-D3(BJ)": {"highest_filled": -5.33, "lowest_empty": -3.77}}, "dipole_e_Å": 0.14}, {"state": "the arriving gas", "is": "a molecule of SiHCl", "stiff_vibrations_per_cm": [2000], "bonded_neighbours_Å": {"Si159": "H161 1.53, Cl160 2.08"}, "loewdin_charges_e": {"Si159": 0.46, "mean of all atoms": 0.06}, "homo_lumo_gap_eV": {"r²SCAN+rVV10": 2.43, "HSE06-D3(BJ)": 3.25}}, {"state": "the adsorbed complex", "is": "a minimum off the path, the lowest that was found with the gas whole, which may lie at another site", "energy_eV": -2.17, "lengths_Å": {"Si159–Si11": 2.33, "Si159–Si27": 3.66}, "stiff_vibrations_per_cm": [2131], "bonded_neighbours_Å": {"Si11": "Si159 2.33, Si27 2.36, Si23 2.36, Si12 2.40", "Si27": "Si43 2.34, Si11 2.36, Si15 2.36, Si42 2.37", "Si159": "H161 1.50, Cl160 2.07, Si11 2.33"}, "loewdin_charges_e": {"Si11": 0.01, "Si27": 0.03, "Si159": 0.44, "mean of all atoms": 0.04}, "moments_muB": {"cell": 0.0, "Si159": 0.66, "Si12": -0.6}, "gap_eV": {"r²SCAN+rVV10": 1.23, "HSE06-D3(BJ)": 1.56}, "dipole_e_Å": 0.1}, {"state": "the path's start", "is": "no minimum, but the point from which DFT's free relaxation began, as the potential's search placed it", "energy_eV": -0.27, "lengths_Å": {"Si159–Si11": 4.57, "Si159–Si12": 3.94}}, {"state": "the path's end", "is": "a minimum", "energy_eV": -3.39, "lengths_Å": {"Si159–Si11": 2.31, "Si159–Si12": 2.31}, "stiff_vibrations_per_cm": [2192], "bonded_neighbours_Å": {"Si11": "Si159 2.31, Si27 2.34, Si23 2.34, Si12 2.46", "Si12": "Si159 2.31, Si28 2.34, Si24 2.34, Si11 2.46", "Si159": "H161 1.48, Cl160 2.06, Si11 2.31, Si12 2.31"}, "loewdin_charges_e": {"Si11": -0.04, "Si12": -0.04, "Si159": 0.54, "mean of all atoms": 0.04}, "gap_eV": {"r²SCAN+rVV10": 1.93, "HSE06-D3(BJ)": 2.36}, "dipole_e_Å": 0.13}]}, "structures": {"about": "Positions in Å of the reacting groups and the atoms that hold them, with the vacuum along +z. The slab is periodic in its plane, so two bonded atoms may be printed a cell apart. The minima and saddles are r²SCAN+rVV10's.", "the path's start": "Si11 8.73 7.69 14.56; Si12 10.94 7.70 15.26; Si23 7.78 5.72 13.77; Si24 11.41 5.82 13.84; Si27 7.78 9.66 13.77; Si28 11.42 9.56 13.83; Si159 9.75 7.56 19.01; Cl160 11.22 7.16 20.45; H161 9.84 9.08 19.18", "the path's end": "Si11 8.38 7.69 14.89; Si12 10.84 7.69 14.89; Si23 7.80 5.72 13.77; Si24 11.42 5.72 13.77; Si27 7.79 9.65 13.76; Si28 11.43 9.65 13.76; Si159 9.61 7.78 16.85; Cl160 9.61 6.20 18.18; H161 9.61 9.06 17.60"}, "run_times": ["relaxations with the learned potential PET-MAD and D3(BJ) (158 atoms): 36 s on 8 vCPUs (Intel Xeon).", "search for the step's paths with the learned potential PET-MAD and D3(BJ) (161 atoms): 1,053 s on 16 vCPUs (AMD EPYC).", "r²SCAN+rVV10 relaxation in our DFT code, with the learned potential PET-MAD choosing the steps, 5 runs (158 to 161 atoms): 67 to 533 s each on 16 vCPUs (AMD EPYC, Intel Xeon).", "r²SCAN+rVV10 single point in our DFT code, with a search for lower electronic states, 7 runs (158 to 161 atoms): 118 to 487 s each on 16 vCPUs (AMD EPYC, Intel Xeon).", "r²SCAN+rVV10 relaxation of a molecule in our DFT code, with the learned potential PET-MAD choosing the steps (3 atoms): 22 s on 8 vCPUs (Intel Xeon).", "r²SCAN+rVV10 single point of a molecule in our DFT code, with a search for lower electronic states (3 atoms): 26 s on 8 vCPUs (AMD EPYC).", "r²SCAN+rVV10 search for saddles and their ends in our DFT code, with the learned potential PET-MAD choosing the steps (161 atoms): 225 s on 16 vCPUs (AMD EPYC).", "rev-vdW-DF2 single point of a molecule in our DFT code, with a search for lower electronic states (3 atoms): 26 s on 8 vCPUs (AMD EPYC).", "RPBE single point of a molecule in our DFT code, with a search for lower electronic states (3 atoms): 14 s on 8 vCPUs (AMD EPYC).", "HSE06-D3(BJ) single point of a molecule in our DFT code, with a search for lower electronic states (3 atoms): 21 s on 8 vCPUs (AMD EPYC).", "rev-vdW-DF2 single point in our DFT code, with a search for lower electronic states (158 atoms): 67 s on 16 vCPUs (AMD EPYC).", "RPBE single point in our DFT code, with a search for lower electronic states (158 atoms): 57 s on 16 vCPUs (AMD EPYC).", "HSE06-D3(BJ) single point in our DFT code, with a search for lower electronic states (158 atoms): 22 s on one H200.", "rev-vdW-DF2 single points on 2 structures in our DFT code, with a search for lower electronic states (161 atoms): 211 s on 16 vCPUs (AMD EPYC).", "RPBE single points on 2 structures in our DFT code, with a search for lower electronic states (161 atoms): 246 s on 16 vCPUs (AMD EPYC).", "HSE06-D3(BJ) single points on 2 structures in our DFT code, with a search for lower electronic states (161 atoms): 2,789 s on 16 vCPUs (Intel Xeon Platinum 8488C).", "r²SCAN+rVV10 force constants by finite differences in our DFT code, 3 runs (158 to 161 atoms): 352 to 5,764 s each on 16 vCPUs (AMD EPYC, Intel Xeon, Intel Xeon 6975P-C).", "r²SCAN+rVV10 force constants by finite differences in our DFT code (3 atoms): 46 s on 8 vCPUs (AMD EPYC).", "single points of a molecule or a capped cluster in HSE06-D3(BJ), ωB97M-V, r²SCAN+rVV10, in a triple-zeta basis, in our DFT code, 3 runs (3 to 24 atoms): 5 to 46 s each on 8 vCPUs (AMD EPYC).", "CCSD(T) of a molecule or a capped cluster in a triple-zeta basis, with MP2 in a quadruple-zeta one, in our DFT code, 2 runs (21 to 24 atoms): 60 to 141 s each on 32 vCPUs (AMD EPYC).", "CCSD(T) of a molecule or a capped cluster in a triple-zeta basis, with MP2 in a quadruple-zeta one, in our DFT code (3 atoms): 7 s on 8 vCPUs (AMD EPYC)."]}